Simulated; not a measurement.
{"formula": "Ba4Nb2TeO12", "space_group": "R3m", "property": "point defect", "of": {"defect": "N on O's site", "site": ["O", "9b", 0.1721, 0.8279, 0.3299]}, "method": {"name": "HSE06 supercell at one k-point, with the atoms held where r²SCAN left them after a search in PBEsol, and corrected for its size", "program": "VASP 6.6.1, with our DFT code for the band gap and the permittivities, and pydefect 0.10.1 for the correction"}, "notes": ["Only the nearest neighbours are listed, so longer bonds may be left out.", "The remaining notes are on the crystal's structure and ground state.", "In a wide-gap oxide of Ti, V, Nb, Ta, Mo or W, the gap in r²SCAN is typically 0 to 15% below the measured edge of absorption, by our tests."], "caution": "Some of these results are doubtful; see the notes after them.", "values": {"host_band_gap_eV": 4.43, "stable_charges": [3, 2, 0, -1], "transition_levels": [{"charges": "+3/+2", "above_valence_band_eV": 0.21, "below_conduction_band_eV": 4.22}, {"charges": "+2/0", "above_valence_band_eV": 1.33, "below_conduction_band_eV": 3.1}, {"charges": "0/-1", "above_valence_band_eV": 1.52, "below_conduction_band_eV": 2.91}]}, "structure": {"cell": {"a": 5.793, "c": 28.393}, "sites": [["Ba", "3a", 0, 0, 0], ["Ba", "3a", 0, 0, 0.1478], ["Ba", "3a", 0, 0, 0.4228], ["Ba", "3a", 0, 0, 0.576], ["Nb", "3a", 0, 0, 0.2854], ["Nb", "3a", 0, 0, 0.8642], ["Te", "3a", 0, 0, 0.7063], ["O", "9b", 0.161, 0.839, 0.7402], ["O", "9b", 0.1695, 0.8305, 0.5023], ["O", "9b", 0.1711, 0.8289, 0.9172], ["O", "9b", 0.1721, 0.8279, 0.3299]], "relaxed_in": "r²SCAN", "starting_structure": "a guess, made by putting other elements into another crystal's structure, and relaxing or resizing it with learned potentials"}, "ground_state": {"method": "r²SCAN", "program": "our DFT code", "energy_above_hull_meV_per_atom": 1, "magnetic_order": "none"}, "notes_on_the_results": {"notes": ["Charges from +3 to −1 were calculated, in a supercell of 57 atoms whose images lie 10.0 Å apart. There, at one mean-value k-point, away from Γ, VASP relaxed 23 defect structures with PBEsol, and then, with r²SCAN, the best at each charge that the defect held. A relaxation stops, often at its first step in the second functional, once it is predicted to gain under 4 meV more in the first or 8 meV in the second, and that gain is counted. One that runs out of steps may have up to 50 meV left. The size correction (after Kumagai and Oba) uses a static permittivity of 17 to 35 by axis. Of three sites it is on the one that is lowest at a charge of −1, by 0.13 and 1.06 eV in PBEsol. Its other charges were started only there, and on another site its levels may differ. Of the four sites that O has, only three were calculated.", "VASP then ran HSE06 on five of the defect's structures and on the perfect cell, with the atoms held. Those are the states that were stable in r²SCAN or might become so, and the hybrid hasn't tested any other charge. The valence-band top is the perfect cell's highest level, moved by r²SCAN's step from its k-point to the true top, and the gap of 4.4 eV is HSE06's by our DFT code. These values leave out spin–orbit coupling, which narrows the ground state's gap by 0.02 eV.", "As the Fermi level rises through the gap, the defect's charge goes from +3 to +2, then 0, then −1. (+3/+2) lies 0.21 eV above the valence-band top and 4.22 eV below the conduction-band bottom. (+2/0) lies 1.33 eV above the valence-band top and 3.10 eV below the conduction-band bottom. It takes more than one electron at once (negative U), and there the charge +1 lies 0.11 eV higher. (0/−1) lies 1.52 eV above the valence-band top and 2.91 eV below the conduction-band bottom.", "Counting from the valence-band top, the study from r²SCAN's energies, in the same gap, has (+3/+2) at 0.28 eV; (+2/+1) at 1.05 eV; (+1/0) at 1.30 eV; (0/−1) at 1.58 eV.", "At a charge of −1, it has 1 Nb at 1.96 Å, 1 Te at 2.04 Å and 3 Ba at 2.90 to 3.00 Å, where O had 1 Te at 2.03 Å, 1 Nb at 2.14 Å and 3 Ba at 2.90 to 2.96 Å. At a charge of 0, with one unpaired electron and 66% of the atoms' spin on one N, it has 1 Te at 2.05 Å, 1 Nb at 2.16 Å and 3 Ba at 2.92 to 3.02 Å, where O had 1 Te at 2.03 Å, 1 Nb at 2.14 Å and 3 Ba at 2.90 to 2.96 Å. At a charge of +2, with one unpaired electron and 62% of the atoms' spin on one N, it has 1 O at 1.41 Å, 1 Te at 2.08 Å and 2 Ba at 2.94 to 3.07 Å, where O had 1 Te at 2.03 Å, 1 Nb at 2.14 Å and 3 Ba at 2.90 to 2.96 Å (of which 1 Ba is now 3.27 Å away and 1 Nb is now 2.37 Å away), and lies 0.3 Å off the site, and one O atom has moved 1.2 Å towards the defect's site. At a charge of +3, it has 1 O at 1.23 Å, 1 Te at 2.15 Å and 1 Ba at 2.97 Å, where O had 1 Te at 2.03 Å, 1 Nb at 2.14 Å and 3 Ba at 2.90 to 2.96 Å (of which 2 Ba are now 3.14 to 3.37 Å away and 1 Nb is now 2.48 Å away), and lies 0.4 Å off the site, and one O atom has moved 1.7 Å towards the defect's site.", "That near the valence-band top, and at so high a charge, (+3/+2) may not lie in the gap at all, given the error of the correction for the cell's size.", "In the study in r²SCAN, the last hole at a charge of +3 is bound hardly more deeply, if at all, than one that traps itself in the perfect crystal, which gains 0.74 eV with its self-interaction avoided. So it may belong or pass to the host, and that charge may not be stable. In such a compound of Nb, HSE06's gap may be too wide as well as too narrow, and the levels' depths err with it."], "on_the_method": {"known_error": "Only two deep acceptors' levels were checked, which were 0.06 and 0.13 eV deeper than measured."}}, "run_times": {"this_property": ["Our DFT code, r²SCAN single point (19 atoms, 32 k-points): 12 s on 4 vCPUs (AMD EPYC).", "Our DFT code, HSE06 single point with band energies (19 atoms, 25 k-points, bands at 3 k-points): 44 s on 16 vCPUs (AMD EPYC).", "Our DFT code, r²SCAN single point with band energies (19 atoms, 64 k-points, bands at 4 k-points): 14 s on 4 vCPUs (AMD EPYC).", "Our DFT code, r²SCAN DFPT Γ-point phonons, permittivity and Born charges with their ground state (19 atoms, 32 k-points, further k-points of its own for the field's response): 43 s on 16 vCPUs (AMD EPYC).", "pydefect, finite-size charge corrections, 29 runs: 2 to 3 s each on 4 vCPUs, summing to 60 s.", "Its runs, timed or not, include those on the perfect crystal, and the semilocal search for the defect's structures."]}}